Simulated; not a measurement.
{"formula": "CsErZnTe3", "space_group": "Cmcm", "property": "an insulator's quasiparticle gap, as photoemission measures it", "method": {"name": "G₀W₀, starting from the crystal as relaxed in r²SCAN+rVV10", "program": "dft", "settings": {"start": "r²SCAN"}, "as_run": ["G₀W₀ from r²SCAN, by the DFT code, on the structure that r²SCAN+rVV10 relaxed in the DFT code, with the screening's full dependence on frequency and without spin–orbit coupling or phonons."], "by_quantity": ["band gap, least direct gap: G₀W₀ from r²SCAN"], "in_general": "One step of many-body perturbation theory corrects a starting functional's band edges for screened exchange and correlation. Excitons, phonons and spin–orbit coupling, which usually lower absorption edges, are left out. Started from r²SCAN it averaged 0.1 eV above 24 simple solids' measured gaps, and started from HSE06 0.3, scattering by 0.2. From r²SCAN, shallow filled d levels left gaps too narrow, by 1.4 eV in CuCl and 0.5 in ZnO, probably partly because our basis is incomplete. The DFT code calculates the quasiparticle levels. Our own scripts extrapolate them in plane waves and k-points, interpolate the corrections onto the crystal's denser bands, and for heavy atoms may estimate spin–orbit coupling from its effect in r²SCAN.", "caveats": ["Our PAW files hold the 4f electrons of Er in the core, as those of a trivalent ion, so its 4f moments and levels are left out unless a method treats that shell by name."]}, "notes": ["G₀W₀ from r²SCAN, by the DFT code, on the structure that r²SCAN+rVV10 relaxed in the DFT code, with the screening's full dependence on frequency and without spin–orbit coupling or phonons."], "values": {"band_gap_by_G₀W₀_from_r²SCAN_in_eV": 2.74, "least_direct_gap_by_G₀W₀_from_r²SCAN_in_eV": 2.74, "excess_of_the_least_direct_gap_over_the_band_gap_by_G₀W₀_from_r²SCAN_in_eV": 0}, "structure": {"cell": {"a": 4.353, "b": 16.746, "c": 11.537}, "sites": [["Cs", "4c", 0, 0.2552, 0.25], ["Er", "4a", 0, 0, 0], ["Zn", "4c", 0, 0.5402, 0.25], ["Te", "4c", 0, 0.942, 0.25], ["Te", "8f", 0, 0.3779, 0.5555]], "relaxed_in": "r²SCAN+rVV10", "starting_structure": "a measured one from the Crystallography Open Database"}, "notes_on_the_results": {"notes": ["Band gap by G₀W₀: 2.74 eV, direct, at Γ. Other k-points, in another valley or along a flat band, lie so near an edge in energy that whether the gap is direct is too close to tell. Taken at face value, the conduction band is 0.01 eV higher at the zone-boundary point k = (0, 1, 0) than at Γ. Here k is in the reciprocal axes of the conventional cell.", "In r²SCAN without rVV10, G₀W₀'s two edge states lie 1.74 eV apart. With bare exact exchange in place of r²SCAN's exchange and correlation they would lie 7.5 eV apart, so screening takes back 4.7 eV. The quasiparticles' weights Z are 0.78 at the top and 0.79 at the bottom.", "Convergence: 20 k-points, with the screening and the empty bands cut off at 100 eV, give an unconverged 2.57 eV. Extrapolating the mesh, from 10 and 20 points, changes that by +0.02 eV. Extrapolating the basis, by runs with harder PAW files and cutoffs of up to 260 eV on a coarser mesh, and by a remainder that is fitted to higher cutoffs in small cells, changes it by +0.16 eV. The numerical error is about ±0.06 eV, mostly from the basis.", "The 4f electrons of Er are held in the core, so this is the gap between the other bands, and any 4f level inside it is missed. There is no harder PAW file with that core, so every run has the usual one for Er. Spin–orbit coupling on Te can narrow the gap by tenths of an eV or more where its p or d states form a band edge, above all a degenerate one."], "on_the_method": {"caveats": ["The numerical error is about ±0.06 eV, mostly from the basis."], "uncertainty_of_the_calculation": {"band gap": "0.06 eV"}}}, "run_times": {"this_calculation": ["G₀W₀@r²SCAN quasiparticle energies with their ground state, 3 runs (12 atoms): from 33 s (4 k-points, 1,035 bands, 100 eV screening cutoff) to 93 s (4 k-points, 1,115 bands, 105 eV screening cutoff) on 4 vCPUs (AMD EPYC), summing to 3.4 min.", "G₀W₀@r²SCAN quasiparticle energies with their ground state, 2 runs (12 atoms): 59 s (4 k-points, 2,112 bands, 165 eV screening cutoff) and 74 s (20 k-points, 1,035 bands, 100 eV screening cutoff) on 16 vCPUs (AMD EPYC).", "G₀W₀@r²SCAN quasiparticle energies with their ground state (12 atoms, 4 k-points, 4,091 bands, 260 eV screening cutoff): 2.2 min on 60 vCPUs (AMD EPYC).", "r²SCAN+rVV10 single point with band energies (12 atoms, 24 k-points, bands at 8 k-points): 10 s on 4 vCPUs (AMD EPYC).", "Together these used 3.1 vCPU-hours."]}}